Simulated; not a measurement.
{"property": "capture of carriers at a defect's level", "host": "4H-SiC", "formula": "SiC", "space_group": "P6_3mc", "defect": "F on a site of C next to P on a site of C", "symbol": "F_C–P_C", "level": "(+1/0)", "lies_on": "the quasi-cubic site of C and the quasi-cubic site of C", "series": ["Capture at the levels of F_C–P_C in 4H-SiC", "Capture at the (+1/0) level of F_C in 4H-SiC, alone and with a neighbouring defect", "Capture at the (+1/0) level of P_C in 4H-SiC, alone and with a neighbouring defect"], "method": "Every value is calculated by DFT, and not measured, in our plane-wave PAW DFT code. Each is under its method's name: the screened hybrid HSE06; DD-r²SCAN, which is r²SCAN with a share of 1/ε∞ = 0.151 of unscreened exact exchange; the middle-range hybrid HISS; or plain r²SCAN, whose gap is too narrow. The cell has 160 sites, on r²SCAN's lattice, with a shifted 2×2×2 k-mesh and smooth cutoffs centred on 510 eV (HSE06 and HISS) and 570 eV (DD-r²SCAN and r²SCAN). Each charge's start came from a search of many sites, shapes and spins in r²SCAN and HSE06, on an earlier build. HSE06 relaxed those starts. To find two states that a downhill path joins, one charge's structure is then given the other charge and relaxed. Each method relaxed both states at those spins, and followed each along the line through the minima, with closed shells kept unpolarised. Lower electronic states were searched for at both minima's structures, and not at the other points. The points take a looser SCF tolerance than the default, which moved a test's energy by under 0.2 meV. Where the carrier leaves its orbital on the defect, the difference of the two curves is extended as a straight line. Levels have Kumagai and Oba's correction (Phys. Rev. B 89, 195205), and count from that method's own band edges. The ions beyond the cell are added, as a second vibration that a point charge displaces, to the relaxation energies, Huang–Rhys factors, light, barriers and cross-sections. Cross-sections follow Alkauskas, Yan and Van de Walle (Phys. Rev. B 90, 075202), on each method's anharmonic curves. All take HSE06's electron–phonon coupling with the bands within 26 meV of the edge, uncorrected for the cell's charge, and a point charge's Sommerfeld factor at HSE06's harmonic mean mass. That analysis is by our own code. There is no spin–orbit coupling, dispersion term, vibrational entropy or narrowing of the gap by vibrations.", "lab_check": {"result": "This kind missed most of the marks that were set before it was compared with measurements. Only its levels passed. The figures are HSE06's, mostly for Si, Ge and GaN, and no gate oxide or silicon nitride was checked.", "levels": "Passed in HSE06 and DD-r²SCAN, and missed in the other two. 55 of 57 were found, and missed by 0.13 eV on average (10% of the gap), and by up to 0.67. DD-r²SCAN's missed by 0.13, HISS's by 0.18 and r²SCAN's by 0.28. Differences within a host missed by 0.14 eV, which is 90% of their mean size, though those over 0.2 eV had the right sign in 93% of pairs. The only three in oxides (Ga₂O₃ and ZnO) were all about 0.4 eV too shallow (34 to 71% of their depth). HSE06's gaps of GaN and AlN are 8% too narrow, and the other hybrids' 5 to 16% too wide. Oxides' gaps may be further off.", "relaxation_energies": "Missed. 20 were too large by 0.17 eV on average (53% of the measured mean), as an offset and not a factor, and the other hybrids' were larger still. In GaN about 0.07 eV of that comes from how the measured ones are defined. Changes within a host were good to 28%, and those over 0.1 eV had the right sign in 96% of pairs. Ten phonon energies were 37% too low, largely as they leave out the ions beyond the cell.", "light": "Missed. All 16 energies were too low, by 0.45 eV on average (17%; DD-r²SCAN's missed by 12% and HISS's by 11%) and by up to 1.3 in ZnO, though changes over 0.2 eV within a host all had the right sign. Ten widths in GaN were within 11% on average, but their order was unreliable.", "cross_sections": "Missed badly. 30 of 44 got a value. The 16 that release under three times their relaxation energy were off by a median factor of 10, and by up to 10⁵. The other 14 were off by a median factor of about 6,000, and by up to 10¹⁰ or more, nearly all too low, as were all 7 at attractive centres.", "barriers": "Missed. The cross-sections' own had a value for only 11, which missed by 0.02 eV on average, or as much as their size. Of the 16 classical barriers on the curves, 8 were under 0.1 eV, and the rest were 0.12 to 2.3 eV. So a high barrier or a small cross-section here doesn't show that the real capture is slow."}, "known_error": "A random sample, of 69 levels of 25 defects, was repeated in HSE06 in a cell about twice as large, at one k-point. In gaps over 2 eV the levels moved by 0.3% of the gap on average, the relaxation energies by 1.5% of their mean and the barriers by 5% of theirs. In narrower gaps those were 1.3%, 7% and 27%, the last mostly in a few cases. Cross-sections typically moved under twofold, but at worst by over 10⁵ (in Ge). By the later, fuller set of those repeats, about one in nine distances between the minima, and one in seven Huang–Rhys factors, moved by 10% or more. Searching 26 crossings in all coordinates changed their barriers by about 20% of their mean, and lowered 5 by over 0.1 eV. In a small cell, VASP's HSE06 repeated 172 sums of the two relaxation energies to 0.3% of their mean in the wider gaps, and to 0.5% in the narrower. In one more it ended in another electronic state, and was 55% higher. A barrier that rests on an extended curve is rough. Searching 61 defects again, with three times the random moves, found a lower state at 7 of their 183 stable charges (4%).", "definitions": "Q is the mass-weighted distance along the straight line from the higher charge's minimum (x = 0) to the lower's (x = 1). A charge's relaxation energy is its energy at the other's structure above its own minimum. Its phonon energy is from the cell's curvature along Q about that minimum, and its Huang–Rhys factor counts the phonons in its relaxation. A barrier on the curves is the least classical energy at which the two states meet, with the carrier at its band's edge. Tunnelling or a crossing off the line can make a real activation energy far lower, and a repulsive centre's field adds to it. Marcus's is (released − λ)²/4λ, for the mean relaxation energy λ, where the two are within twofold. A capture is inverted if it releases more than the final charge's relaxation energy. Light's energies are vertical ones, between the level and that band's edge. They're given where they lie in the gap and both charges keep the carrier on the defect, and don't show that it glows. A width is at half height, for a Gaussian. It takes one vibration along the line for all those in the cell, and so is narrower than they would give wherever soft and stiff ones both take part. A cross-section is for direct capture by many phonons alone, into one final structure, and is the coefficient over √(3kT/m), with the density-of-states mass. It leaves out capture through excited or hydrogen-like states, other vibrations, Auger capture and light, so a real one can be far larger. The carrier is taken to be in its band, though many oxides trap holes by themselves. A host's atom between the sites, with an empty site beside it, has sometimes just swung aside by about 1 Å, with its bonds whole. A small v is a vacancy.", "band_gap_eV": {"HSE06": 3.14, "DD-r²SCAN": 3.5, "HISS": 3.68, "r²SCAN": 2.61}, "level_above_valence_band_eV": {"HSE06": 2.55, "DD-r²SCAN": 2.75, "HISS": 2.97, "r²SCAN": 2.18}, "distance_between_the_minima_u½Å": {"HSE06": 2.37, "DD-r²SCAN": 2.5, "HISS": 2.59, "r²SCAN": 2.35}, "longest_move_of_an_atom_Å": {"HSE06": 0.28, "DD-r²SCAN": 0.29, "HISS": 0.3, "r²SCAN": 0.28}, "part_of_each_relaxation_energy_from_ions_beyond_the_cell_eV": 0.09, "states": [{"charge": 1, "net_spin_μB": 1, "structure_in_HSE06": "One F lies 0.82 Å from a 4-fold site of C, with 1 Si at 1.62 Å. One P lies on a 4-fold site of C, with 4 Si at 2.16 to 2.24 Å. Those two atoms are 2.97 Å apart. Of the host's other atoms, these have drawn together: Si–Si from 3.08 to 2.48 Å.", "relaxation_energy_eV": {"HSE06": 0.62, "DD-r²SCAN": 0.69, "HISS": 0.77, "r²SCAN": 0.59}, "phonon_energy_meV": {"HSE06": 28, "DD-r²SCAN": 29, "HISS": 30, "r²SCAN": 27}, "Huang_Rhys_factor": {"HSE06": 20.0, "DD-r²SCAN": 21.0, "HISS": 23.0, "r²SCAN": 19.0}}, {"charge": 0, "net_spin_μB": 0, "structure_in_HSE06": "One F lies 0.84 Å from a 4-fold site of C, with 1 Si at 1.59 Å. One P lies on a 4-fold site of C, with 4 Si at 2.16 to 2.27 Å. Those two atoms are 3.04 Å apart. Of the host's other atoms, these have drawn together: Si–Si from 3.08 to 2.37 Å.", "relaxation_energy_eV": {"HSE06": 0.44, "DD-r²SCAN": 0.48, "HISS": 0.53, "r²SCAN": 0.39}, "phonon_energy_meV": {"HSE06": 28, "DD-r²SCAN": 28, "HISS": 30, "r²SCAN": 27}, "Huang_Rhys_factor": {"HSE06": 13.0, "DD-r²SCAN": 15.0, "HISS": 16.0, "r²SCAN": 12.0}}], "electron_capture": {"reaction": "F_C–P_C(+1) + e⁻ → F_C–P_C(0)", "centre": "attractive", "energy_released_eV": {"HSE06": 0.59, "DD-r²SCAN": 0.75, "HISS": 0.72, "r²SCAN": 0.42}, "barrier_rests_on_an_extended_curve_in": "HSE06, DD-r²SCAN, HISS and r²SCAN", "barrier_on_the_curves_eV": {"HSE06": 0.02, "DD-r²SCAN": 0.07, "HISS": 0.03, "r²SCAN": 0.0}, "Marcus's_barrier_eV": {"HSE06": 0.0, "DD-r²SCAN": 0.01, "HISS": 0.0, "r²SCAN": 0.0}, "emitted_light_eV": {"HSE06": 0.15, "DD-r²SCAN": 0.27, "HISS": 0.18}, "absorbed_light_that_frees_the_carrier_eV": {"HSE06": 1.21, "DD-r²SCAN": 1.44, "HISS": 1.48, "r²SCAN": 1.02}, "doubts_on_the_cross_section": "A value over 1.2e-13 cm² passes what s-wave scattering allows at 300 K, so it only shows that the capture is very fast.", "direct_multiphonon_cross_section_at_300_K_cm²": {"HSE06": 3.9e-13, "DD-r²SCAN": 1.6e-13, "HISS": 3.6e-13, "r²SCAN": 6.5e-13}, "its_range_among_the_hybrids_in_decades": 0.4, "in_HSE06": {"coupling_eV_per_u½Å": 0.072, "coupling_taken_at": "F_C–P_C(0)", "Sommerfeld_factor_at_300_K": 9.5, "coefficient_at_300_K_cm³_per_s": 7.7e-06, "cross_section_cm²": {"150 K": 7e-13, "450 K": 2.8e-13}, "its_activation_energy_near_300_K_eV": -0.02}}, "hole_capture": {"reaction": "F_C–P_C(0) + h⁺ → F_C–P_C(+1)", "centre": "neutral", "energy_released_eV": {"HSE06": 2.55, "DD-r²SCAN": 2.75, "HISS": 2.97, "r²SCAN": 2.18}, "barrier_rests_on_an_extended_curve_in": "HSE06, DD-r²SCAN, HISS and r²SCAN", "barrier_on_the_curves_eV": {"HSE06": "over 2.5", "DD-r²SCAN": "over 2.5", "HISS": "over 2.5"}, "Marcus's_barrier_eV": {"HSE06": 1.91, "DD-r²SCAN": 2.01, "HISS": 2.05, "r²SCAN": 1.47}, "emitted_light_eV": {"HSE06": 1.93, "DD-r²SCAN": 2.07, "HISS": 2.2, "r²SCAN": 1.59}, "its_width_at_0_K_eV": {"HSE06": 0.37, "DD-r²SCAN": 0.38, "HISS": 0.4, "r²SCAN": 0.37}, "absorbed_light_that_frees_the_carrier_eV": {"HSE06": 3.0, "DD-r²SCAN": 3.23, "HISS": 3.5, "r²SCAN": 2.57}, "doubts_on_the_cross_section": "In HSE06 the capture releases over three times its relaxation energy, where one vibration gives far too little, and other routes usually take over.", "direct_multiphonon_cross_section_at_300_K_cm²": {"HSE06": "under 1e-24", "DD-r²SCAN": "under 1e-24", "HISS": "under 1e-24", "r²SCAN": 2e-23}, "in_HSE06": {"coupling_eV_per_u½Å": 0.043, "coupling_taken_at": "F_C–P_C(+1)", "Sommerfeld_factor_at_300_K": 1.0}}, "agreement_between_methods": {"the_level_lies": {"in the gap's upper half": "HSE06, DD-r²SCAN, HISS and r²SCAN"}, "the_lower_barrier_on_the_curves_is": {"the electron's": "HSE06, DD-r²SCAN, HISS and r²SCAN"}, "the_electron's_capture_is": {"inverted": "HSE06, DD-r²SCAN, HISS and r²SCAN"}, "the_hole's_capture_is": {"inverted": "HSE06, DD-r²SCAN, HISS and r²SCAN"}, "range_of_λ_among_the_hybrids_as_percent_of_its_mean": 20}, "atoms_in_HSE06": {"orbital_that_takes_the_carrier": "By Löwdin's projections at x = 0.5 and one k-point, which can make like atoms differ, it has 40% on Si5 (mostly p), 9% on Si6 (mostly p), 5% on C4 (mostly p) and 5% on Si7 (mostly p), and 9% on the half of the atoms that is furthest from the defect.", "bonds_and_near_distances_that_change_most_Å_from_+1_to_0": ["Si6–C4 1.892 → 2.026", "Si7–Si6 2.480 → 2.365", "C2–Si5 1.872 → 1.970", "Si5–C3 1.878 → 1.922", "C1–Si8 1.903 → 1.871", "Si6–P1 2.237 → 2.268"], "columns": "atom | place at x = 0, in Å from the defect's middle | move to x = 1, in Å | moments at x = 0 and 1, in μB | Bader charges likewise", "nearest_atoms": ["F1 | 0.55 1.33 -0.38 | 0.25 -0.09 -0.09 | 0.05 0.00 | -0.96 -0.96", "P1 | -0.55 -1.33 0.38 | -0.01 -0.01 0.01 | 0.02 0.00 | -2.04 -2.05", "Si1 | 0.80 1.19 -1.97 | 0.04 -0.02 -0.08 | 0.01 0.00 | 3.00 3.01", "Si2 | -2.42 -0.49 1.09 | -0.01 -0.01 -0.01 | 0.01 0.00 | 2.79 2.79", "Si3 | -0.69 -1.48 -1.78 | 0.00 0.00 0.02 | 0.00 0.00 | 2.82 2.81", "Si4 | -0.67 -3.42 1.07 | -0.01 0.00 -0.01 | 0.00 0.00 | 2.78 2.77", "Si5 | -0.85 2.12 1.16 | 0.12 -0.18 0.04 | 0.34 0.00 | 2.34 1.91", "Si6 | 1.25 -0.30 1.22 | -0.11 0.21 0.00 | 0.08 0.00 | 1.90 1.81", "Si7 | 2.42 1.88 1.14 | 0.04 -0.01 0.02 | 0.05 0.00 | 2.27 2.15", "C1 | 2.38 0.28 -2.19 | 0.04 -0.02 -0.06 | 0.00 0.00 | -2.87 -2.88", "C2 | -0.71 3.82 0.37 | 0.02 -0.07 0.02 | 0.02 0.00 | -2.85 -2.81", "C3 | -2.29 1.21 0.37 | 0.00 -0.01 0.01 | 0.02 0.00 | -2.86 -2.85", "C4 | 2.46 -1.50 0.37 | -0.06 0.05 -0.01 | 0.03 0.00 | -2.84 -2.79", "C5 | -0.74 2.08 3.01 | -0.03 0.02 0.06 | 0.06 0.00 | -2.87 -2.90", "Si8 | 2.40 0.26 -4.09 | 0.02 -0.01 -0.03 | 0.00 0.00 | 2.86 2.87"]}, "curves_in_HSE06": {"columns": "x | Q in u½Å | the cell's energy in eV above its own minimum, of F_C–P_C(+1) | of F_C–P_C(0). Brackets mark a point that the curve leaves out, as one charge's electrons are changing their state there or before it, and a dash one that wasn't obtained.", "points": ["-2.02 | -4.80 | 2.640 | –", "-1.57 | -3.73 | 1.456 | (2.074)", "-1.07 | -2.54 | 0.620 | (1.218)", "-0.51 | -1.21 | 0.137 | (0.677)", "0.00 | 0.00 | 0.000 | 0.356", "0.25 | 0.59 | 0.033 | 0.224", "0.50 | 1.19 | 0.134 | 0.111", "0.75 | 1.78 | 0.300 | 0.031", "1.00 | 2.37 | 0.532 | 0.000", "1.55 | 3.67 | 1.282 | 0.203", "1.91 | 4.54 | 2.024 | 0.648", "2.27 | 5.38 | 3.056 | 1.455", "2.60 | 6.17 | (4.419) | 2.667"]}, "host_crystal": {"primitive_cell_Å": ["3.0779 0.0000 0.0000", "-1.5390 2.6655 0.0000", "0.0000 0.0000 10.0772"], "supercell_matrix": [[0, 4, 0], [2, -1, -1], [-5, -2, 0]], "nearest_image_Å": 12.3, "means_over_directions_in_r²SCAN": {"optical_permittivity": 6.64, "static_permittivity": 10.0, "mean_longitudinal_optical_phonon_meV": 121}, "masses_of_one_band_and_valley_in_HSE06": {"electron": {"density_of_states": 0.35, "harmonic_mean": 0.34}, "hole": {"density_of_states": 1.6, "harmonic_mean": 0.68}}}, "run_times": ["HSE06 relaxation and search for lower electronic states in our DFT code, 3 runs (160 atoms): 32 to 35 s each on one H100.", "HSE06 in our DFT code: both charges' relaxations, the points of both curves, and the searches for lower electronic states (160 atoms): 251 s on one H100.", "HSE06 relaxation of the perfect supercell, and band edges in the primitive cell, in our DFT code (160 atoms): 17 s on one H200.", "HSE06 electron–phonon couplings with the band edges in our DFT code (160 atoms): 193 s on one H100.", "DD-r²SCAN in our DFT code: both charges' relaxations, the points of both curves, and the searches for lower electronic states (160 atoms): 332 s on one H100.", "DD-r²SCAN relaxation of the perfect supercell, and band edges in the primitive cell, in our DFT code (160 atoms): 17 s on one H200.", "HISS in our DFT code: both charges' relaxations, the points of both curves, and the searches for lower electronic states (160 atoms): 253 s on one H100.", "HISS relaxation of the perfect supercell, and band edges in the primitive cell, in our DFT code (160 atoms): 24 s on one H200.", "r²SCAN in our DFT code: both charges' relaxations, the points of both curves, and the searches for lower electronic states (160 atoms): 1,536 s on 32 vCPUs (AMD EPYC 9755).", "r²SCAN relaxation of the perfect supercell, and band edges in the primitive cell, in our DFT code (160 atoms): 28 s on 32 vCPUs (AMD EPYC)."]}